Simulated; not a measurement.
{"material": "amorphous SiO₂/largely crystalline HfO₂ with an oxide layer of 75% Li and 25% Na", "family": "dipole layers between amorphous silica and largely crystalline hafnia", "design": {"dopant": "Li", "codopant": "Na", "share": 25}, "added_cations_1e14_per_cm2": {"Li": 5.44, "Na": 1.81}, "method": "Learned potentials made this structure. NEP89 quenched the two films, and PET-MAD relaxed them, and then, with every mass set to 25 u, melted the middle of the stack at 5000 K, held it at 3200 K for 4.5 ps, cooled it to 1400 K in 9 ps and then to 100 K, and relaxed it. r²SCAN at 500 eV (PAW, Γ point, dipole correction) then relaxed it for up to 12 steps, towards 0.12 eV/Å. Atoms tagged 0 stayed where the potentials put them, and those tagged 2 moved as one body. The undoped stacks' and crystalline oxides' values were calculated beforehand in the DFT code, with the same PAW files. A threshold shift is the vacuum step of a blank, which is the same stack with a layer of HfO₂, less this stack's.", "check_against_measurements": "This method missed its check: for six elements, differences between mean shifts were 0.32 V off, where 0.25 was allowed and predicting no change gives 0.44. That supports a large change's direction, and not its size. The other quantities are unchecked. No measured shift was compared for Li. No measured shift was compared for Na.", "limits": "There is no silicon channel, gate metal or fixed charge, and the layer was put at the interface by hand. The potentials have no explicit long-range electrostatics. PET-MAD's energies favour large dipoles more than r²SCAN's do, so it probably exaggerates differences between layers. The slab's free faces can set its gap. The melt's height is fixed by an assumed volume for each oxide, which the added thickness mostly repeats.", "note": "This is one small glass. Its step scatters from glass to glass by 0.6 to 1.2 V, depending on the layer, so only the mean of many is a prediction. A state's shares are as the DFT code divides it among the atoms, and another division would give other shares.", "zero_of_the_shifts": "The blank only adds HfO₂ to HfO₂, which should shift nothing, yet its vacuum step lies 0.26 ± 0.05 V from that of the stack with no layer, for an unknown cause. So the zero of these shifts is unsure by about that much, and those from the blank were mostly more negative than the measured ones.", "threshold_shift_of_all_cells_V": {"mean": -1.028, "standard_error": 0.078, "cells": 127, "mean_from_the_stack_with_no_layer": -0.762}, "r2SCAN": {"vacuum_step_hafnia_less_silica_eV": -0.955, "slab_gap_eV": 4.393, "highest_filled_state_shares": {"Si": 0.04, "O": 0.94, "Hf": 0.0, "Li": 0.02, "Na": 0.01}, "lowest_empty_state_shares": {"Si": 0.0, "O": 0.4, "Hf": 0.6, "Li": 0.0, "Na": 0.0}, "threshold_shift_V": -0.661, "largest_force_left_eV_per_angstrom": 0.507, "dopants": {"Li": {"effective_coordination_number": 3.12, "oxygen_bond_angstrom": 1.976, "share_of_its_oxygens_on_Si": 0.81, "share_of_its_oxygens_on_Hf": 0.38}, "Na": {"effective_coordination_number": 3.67, "oxygen_bond_angstrom": 2.296, "share_of_its_oxygens_on_Si": 0.56, "share_of_its_oxygens_on_Hf": 0.67}}, "Si_O_Si_bridges": 43, "oxygens_on_one_Si": 10, "O_O_bonds": 0}, "structure_from_the_learned_potentials": {"cell_angstrom": [10.5, 10.5, 27.0], "elements": "Si O Si O O O O O O Si O O O O Si Si O Si O Si O O O O Si O Si Si O O Si O O Si Si Si O O O Si O Si O O O Si Si Si Si O O O O O O O O O O O Si Si O O Si O O Si O O O O Hf O O O O O O O O O O O Hf Hf Hf O Hf O O O O O Hf Hf O O Hf O Hf O O O Hf O O O O Hf Hf O O Hf O O O O Hf Hf O O Hf Hf O O Hf O O Hf O O O Hf Hf O O O Hf O Hf O Hf O Li Li Li O Na O Li Li Li O Na O", "tags": "111010101100101011100001100001100000100110101101111001101110001000011100111121222112111212221112212122221211222122212111211211122111122112212222111111111111", "positions_angstrom": [[6.129, 10.41, 13.897], [10.05, 1.229, 9.947], [2.23, 8.748, 11.347], [9.895, 1.526, 5.976], [6.081, 3.657, 12.27], [2.95, 8.216, 5.254], [3.367, 8.828, 12.424], [3.954, 6.67, 8.679], [7.76, 1.87, 11.343], [9.254, 1.115, 11.37], [7.539, 0.433, 5.208], [5.524, 9.154, 5.179], [1.379, 7.34, 11.466], [8.316, 4.594, 7.62], [7.404, 9.5, 11.275], [4.426, 3.384, 8.502], [2.523, 1.293, 12.864], [7.132, 4.818, 8.717], [1.882, 2.529, 10.224], [0.412, 2.685, 6.519], [1.203, 8.597, 7.165], [1.874, 0.763, 8.143], [1.94, 2.366, 6.103], [6.899, 6.268, 9.354], [6.222, 7.045, 10.624], [10.326, 4.081, 5.954], [7.068, 9.426, 5.649], [8.041, 10.284, 8.249], [0.317, 2.795, 8.148], [5.353, 8.265, 9.963], [1.138, 0.529, 12.861], [9.375, 7.399, 7.199], [2.1, 6.208, 6.748], [9.219, 7.242, 5.582], [4.06, 9.236, 5.909], [2.875, 1.327, 6.953], [10.302, 1.513, 12.542], [3.12, 4.274, 8.174], [8.546, 5.795, 5.257], [4.825, 4.78, 12.526], [6.231, 10.013, 12.277], [1.636, 7.568, 5.976], [7.422, 7.884, 11.338], [5.764, 4.244, 8.149], [7.582, 3.864, 9.95], [6.588, 2.955, 10.877], [8.265, 1.59, 6.085], [4.081, 8.268, 8.955], [0.446, 6.65, 10.32], [5.14, 2.749, 10.0], [7.462, 10.097, 9.74], [0.289, 7.352, 5.049], [3.415, 0.221, 5.91], [10.03, 5.46, 10.758], [2.817, 8.856, 9.777], [9.588, 9.929, 7.913], [5.44, 6.108, 11.711], [5.355, 1.312, 13.937], [8.827, 10.083, 11.837], [7.849, 1.303, 7.663], [10.303, 8.498, 7.963], [2.657, 5.803, 8.223], [1.52, 5.859, 9.326], [7.112, 9.356, 7.281], [8.732, 4.411, 6.076], [4.313, 8.902, 7.46], [8.168, 8.371, 5.048], [0.985, 1.727, 9.216], [1.148, 9.965, 11.596], [10.376, 7.938, 9.467], [4.19, 2.051, 7.599], [7.878, 3.098, 5.583], [4.282, 10.172, 16.435], [4.316, 0.863, 18.275], [2.67, 6.168, 16.22], [4.566, 8.596, 17.714], [0.889, 4.37, 21.951], [4.461, 3.374, 17.814], [4.39, 4.371, 21.951], [0.89, 9.62, 21.952], [9.642, 1.961, 19.942], [6.163, 0.615, 16.547], [7.705, 8.568, 17.664], [7.89, 9.619, 21.951], [8.078, 10.233, 16.503], [4.444, 4.85, 16.343], [6.125, 7.312, 17.884], [4.392, 9.619, 21.951], [2.656, 7.514, 17.736], [6.141, 9.936, 20.132], [6.139, 1.963, 19.942], [9.642, 9.936, 20.131], [9.685, 8.931, 16.177], [7.641, 10.233, 14.509], [0.911, 4.828, 16.702], [2.64, 8.469, 21.522], [4.387, 7.179, 21.889], [2.584, 3.685, 16.175], [9.641, 3.22, 21.524], [9.687, 3.678, 16.302], [4.391, 5.804, 20.421], [7.893, 4.37, 21.952], [7.893, 7.178, 21.892], [4.392, 1.929, 21.899], [9.649, 7.546, 17.732], [2.64, 4.688, 20.133], [0.945, 3.403, 18.127], [2.694, 0.965, 16.203], [9.641, 4.684, 20.129], [6.141, 3.219, 21.525], [9.641, 8.468, 21.523], [7.99, 0.852, 18.289], [0.891, 7.178, 21.896], [4.392, 0.557, 20.426], [2.635, 7.215, 19.938], [4.375, 6.053, 18.208], [0.891, 1.929, 21.897], [0.905, 8.604, 17.94], [7.952, 4.773, 16.718], [0.908, 10.113, 16.364], [2.642, 1.967, 19.944], [7.905, 3.363, 18.135], [9.705, 2.24, 17.85], [2.641, 3.221, 21.526], [9.679, 0.96, 16.308], [0.745, 10.28, 14.272], [2.675, 2.243, 17.794], [6.142, 4.687, 20.134], [6.142, 7.212, 19.94], [6.165, 2.187, 17.808], [7.911, 6.071, 18.309], [0.939, 0.844, 18.189], [6.353, 3.528, 16.113], [7.892, 0.554, 20.424], [0.89, 5.806, 20.422], [0.94, 6.102, 18.26], [3.453, 4.256, 11.941], [7.891, 1.928, 21.894], [0.892, 0.556, 20.425], [9.659, 6.122, 16.332], [7.893, 5.803, 20.422], [9.644, 7.212, 19.94], [6.141, 8.469, 21.522], [2.642, 9.94, 20.134], [6.134, 2.944, 14.212], [9.662, 4.073, 9.626], [3.197, 2.401, 11.457], [2.619, 8.909, 16.163], [3.286, 2.622, 14.298], [4.714, 4.834, 14.188], [9.374, 9.804, 13.749], [3.891, 0.017, 12.871], [1.855, 4.336, 10.913], [5.118, 9.396, 14.739], [3.45, 7.655, 14.238], [6.221, 6.081, 16.315]]}, "structure_after_r2SCAN": {"cell_angstrom": [10.5, 10.5, 27.0], "elements": "Si O Si O O O O O O Si O O O O Si Si O Si O Si O O O O Si O Si Si O O Si O O Si Si Si O O O Si O Si O O O Si Si Si Si O O O O O O O O O O O Si Si O O Si O O Si O O O O Hf O O O O O O O O O O O Hf Hf Hf O Hf O O O O O Hf Hf O O Hf O Hf O O O Hf O O O O Hf Hf O O Hf O O O O Hf Hf O O Hf Hf O O Hf O O Hf O O O Hf Hf O O O Hf O Hf O Hf O Li Li Li O Na O Li Li Li O Na O", "tags": "111010101100101011100001100001100000100110101101111001101110001000011100111121222112111212221112212122221211222122212111211211122111122112212222111111111111", "positions_angstrom": [[6.488, 10.34, 13.853], [10.06, 1.252, 9.869], [2.354, 8.939, 11.282], [9.895, 1.526, 5.976], [6.08, 3.675, 12.272], [2.95, 8.216, 5.254], [3.517, 9.106, 12.326], [3.954, 6.67, 8.679], [7.796, 1.914, 11.311], [9.32, 1.188, 11.308], [7.539, 0.433, 5.208], [5.524, 9.154, 5.179], [1.465, 7.56, 11.47], [8.316, 4.594, 7.62], [7.62, 9.475, 11.224], [4.426, 3.384, 8.502], [2.72, 1.629, 12.606], [7.132, 4.848, 8.669], [1.918, 2.602, 10.159], [0.412, 2.685, 6.519], [1.203, 8.597, 7.165], [1.874, 0.763, 8.143], [1.94, 2.366, 6.103], [7.001, 6.374, 9.1], [6.394, 7.118, 10.408], [10.326, 4.081, 5.954], [7.068, 9.426, 5.649], [8.041, 10.284, 8.249], [0.317, 2.795, 8.148], [5.456, 8.317, 9.857], [1.346, 0.847, 12.585], [9.375, 7.399, 7.199], [2.1, 6.208, 6.748], [9.219, 7.242, 5.582], [4.06, 9.236, 5.909], [2.875, 1.327, 6.953], [10.421, 1.732, 12.358], [3.12, 4.274, 8.174], [8.546, 5.795, 5.257], [4.942, 4.97, 12.362], [6.448, 9.841, 12.284], [1.636, 7.568, 5.976], [7.642, 7.865, 11.139], [5.764, 4.244, 8.149], [7.565, 3.998, 9.988], [6.619, 3.005, 10.873], [8.265, 1.59, 6.085], [4.132, 8.263, 8.927], [0.544, 6.758, 10.384], [5.162, 2.758, 10.003], [7.491, 10.147, 9.743], [0.289, 7.352, 5.049], [3.415, 0.221, 5.91], [10.192, 5.55, 10.921], [2.897, 8.906, 9.718], [9.588, 9.929, 7.913], [5.632, 6.116, 11.408], [5.344, 1.009, 13.929], [9.02, 10.12, 11.747], [7.849, 1.303, 7.663], [10.303, 8.498, 7.963], [2.657, 5.803, 8.223], [1.557, 5.921, 9.362], [7.112, 9.356, 7.281], [8.732, 4.411, 6.076], [4.313, 8.902, 7.46], [8.168, 8.371, 5.048], [1.009, 1.75, 9.196], [1.338, 10.232, 11.37], [10.392, 7.961, 9.475], [4.19, 2.051, 7.599], [7.878, 3.098, 5.583], [4.724, 10.904, 16.074], [4.763, 1.607, 17.817], [3.089, 6.868, 15.853], [4.925, 9.386, 17.497], [1.338, 5.163, 21.511], [4.874, 4.102, 17.456], [4.84, 5.164, 21.511], [1.339, 10.413, 21.512], [10.091, 2.754, 19.502], [6.638, 1.453, 16.091], [8.14, 9.345, 17.358], [8.34, 10.412, 21.511], [8.508, 10.958, 16.169], [4.85, 5.517, 15.997], [6.512, 8.125, 17.359], [4.841, 10.412, 21.511], [3.109, 8.261, 17.339], [6.59, 10.729, 19.692], [6.588, 2.756, 19.502], [10.091, 10.729, 19.691], [10.06, 9.612, 15.805], [8.036, 10.762, 14.188], [1.32, 5.577, 16.298], [3.089, 9.262, 21.082], [4.836, 7.972, 21.449], [2.968, 4.384, 15.811], [10.091, 4.012, 21.084], [10.122, 4.397, 15.855], [4.84, 6.597, 19.981], [8.342, 5.163, 21.512], [8.342, 7.97, 21.452], [4.841, 2.722, 21.458], [10.052, 8.246, 17.329], [3.09, 5.481, 19.693], [1.347, 4.168, 17.731], [3.072, 1.672, 15.81], [10.091, 5.476, 19.689], [6.59, 4.012, 21.085], [10.091, 9.261, 21.082], [8.419, 1.644, 17.874], [1.34, 7.97, 21.455], [4.842, 1.35, 19.986], [3.084, 8.008, 19.498], [4.82, 6.819, 17.783], [1.341, 2.722, 21.457], [1.332, 9.345, 17.528], [8.365, 5.519, 16.258], [1.351, 10.787, 16.026], [3.092, 2.76, 19.503], [8.339, 4.147, 17.693], [10.135, 3.0, 17.406], [3.09, 4.014, 21.086], [10.123, 1.651, 15.908], [1.075, 10.61, 13.996], [3.07, 2.978, 17.379], [6.591, 5.48, 19.693], [6.591, 8.005, 19.5], [6.611, 2.962, 17.4], [8.345, 6.84, 17.842], [1.37, 1.61, 17.794], [6.743, 4.183, 15.68], [8.341, 1.347, 19.984], [1.34, 6.599, 19.982], [1.338, 6.866, 17.837], [3.542, 4.433, 11.836], [8.34, 2.72, 21.454], [1.342, 1.349, 19.985], [10.075, 6.85, 15.892], [8.342, 6.596, 19.982], [10.093, 8.005, 19.5], [6.59, 9.262, 21.081], [3.091, 10.733, 19.694], [6.443, 2.78, 14.232], [9.683, 4.229, 9.738], [3.406, 2.607, 11.209], [3.107, 9.63, 15.768], [3.057, 3.266, 13.932], [4.872, 5.432, 13.907], [9.809, 9.856, 13.804], [4.045, 0.336, 12.683], [1.828, 4.396, 10.907], [5.964, 9.367, 15.07], [4.075, 7.971, 14.044], [6.628, 6.727, 15.904]]}, "run_times": ["melt and quench of 2 cells with the learned potential PET-MAD, 64 runs (156 atoms): 2,222 to 4,991 s each on 4 vCPUs (AMD EPYC, Intel Xeon).", "r²SCAN relaxation, 127 runs (156 atoms): 95 to 758 s each on 16 vCPUs (AMD EPYC, Intel Xeon).", "HSE06 single point, 4 runs (156 atoms): 324 to 595 s each on 16 vCPUs (AMD EPYC, Intel Xeon)."]}